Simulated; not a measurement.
{"material": "amorphous SiO₂/largely crystalline HfO₂ with an oxide layer of 75% Be and 25% Tb", "family": "dipole layers between amorphous silica and largely crystalline hafnia", "design": {"dopant": "Be", "codopant": "Tb", "share": 25}, "added_cations_1e14_per_cm2": {"Be": 5.44, "Tb": 1.81}, "method": "Learned potentials made this structure. NEP89 quenched the two films, and PET-MAD relaxed them, and then, with every mass set to 25 u, melted the middle of the stack at 5000 K, held it at 3200 K for 4.5 ps, cooled it to 1400 K in 9 ps and then to 100 K, and relaxed it. r²SCAN in our DFT code at 500 eV (PAW, Γ point, dipole correction) then relaxed it for up to 12 steps, towards 0.12 eV/Å. Atoms tagged 0 stayed where the potentials put them, and those tagged 2 moved as one body. The undoped stacks' and crystalline oxides' values were calculated beforehand in our DFT code, with the same PAW files. A threshold shift is the vacuum step of a blank, which is the same stack with a layer of HfO₂, less this stack's. The learned potential is poor for open 4f shells, so it melted Y in place of Tb, and only the DFT relaxation tells the two apart. There Tb is trivalent, with its 4f electrons held in the core, so their levels are left out of the gap.", "check_against_measurements": "This method missed its check: for six elements, differences between mean shifts were 0.32 V off, where 0.25 was allowed and predicting no change gives 0.44. That supports a large change's direction, and not its size. The other quantities are unchecked. No measured shift was compared for Be. No measured shift was compared for Tb.", "limits": "There is no silicon channel, gate metal or fixed charge, and the layer was put at the interface by hand. The potentials have no explicit long-range electrostatics. PET-MAD's energies favour large dipoles more than r²SCAN's do, so it probably exaggerates differences between layers. The slab's free faces can set its gap. The melt's height is fixed by an assumed volume for each oxide, which the added thickness mostly repeats.", "note": "This is one small glass. Its step scatters from glass to glass by 0.6 to 1.2 V, depending on the layer, so only the mean of many is a prediction. A state's shares are as our DFT code divides it among the atoms, and another division would give other shares.", "caution": "Some of these results are doubtful; see the notes after them.", "zero_of_the_shifts": "The blank only adds HfO₂ to HfO₂, which should shift nothing, yet its vacuum step lies 0.26 ± 0.05 V from that of the stack with no layer, for an unknown cause. So the zero of these shifts is unsure by about that much, and those from the blank were mostly more negative than the measured ones. This layer's mean shift is negative from the blank and positive from the stack with no layer, so the calculation doesn't show which way it moves a threshold.", "threshold_shift_of_all_cells_V": {"mean": -0.131, "standard_error": 0.073, "cells": 128, "mean_from_the_stack_with_no_layer": 0.133}, "r2SCAN": {"vacuum_step_hafnia_less_silica_eV": -2.553, "slab_gap_eV": 3.621, "highest_filled_state_shares": {"O": 0.94, "Si": 0.04, "Hf": 0.0, "Be": 0.02, "Tb": 0.0}, "lowest_empty_state_shares": {"O": 0.39, "Si": 0.0, "Hf": 0.61, "Be": 0.0, "Tb": 0.0}, "threshold_shift_V": 1.165, "largest_force_left_eV_per_angstrom": 0.104, "dopants": {"Be": {"effective_coordination_number": 2.98, "oxygen_bond_angstrom": 1.543, "share_of_its_oxygens_on_Si": 0.6, "share_of_its_oxygens_on_Hf": 0.47}, "Tb": {"effective_coordination_number": 6.04, "oxygen_bond_angstrom": 2.324, "share_of_its_oxygens_on_Si": 0.54, "share_of_its_oxygens_on_Hf": 0.54}}, "Si_O_Si_bridges": 42, "oxygens_on_one_Si": 13, "O_O_bonds": 0}, "structure_from_the_learned_potentials": {"cell_angstrom": [10.5, 10.5, 28.0], "elements": "O O O Si O O Si Si O O O O O O Si O O Si Si O O O Si O O Si Si Si Si O O O Si Si O O O O O O O O O Si O Si O O O O O O Si Si Si O Si O Si O Si O O Si O Si Si O O O O O O O Hf O O O Hf O O O Hf O O O O Hf Hf Hf O Hf Hf Hf O Hf Hf O Hf O Hf Hf O O O Hf Hf O O O O O Hf O O O Hf O O O Hf Hf O Hf O Hf Hf O O O O O O O O O Hf O O O O O O O O Be O Be O O Tb O Be Tb Be O Be O O O Be", "tags": "00101011101100111000011000001111010101111000110011001100011111110000110021212221121112122211212111211121221221111212221222212111111222112222121211111111111111111", "positions_angstrom": [[1.993, 1.491, 8.906], [4.124, 2.274, 7.509], [1.902, 9.04, 12.591], [9.264, 4.665, 5.985], [8.464, 0.63, 10.697], [5.684, 2.677, 5.478], [6.153, 10.128, 8.875], [3.82, 3.45, 11.348], [6.073, 0.901, 9.823], [8.797, 4.752, 7.539], [6.182, 8.746, 12.604], [1.099, 5.768, 9.767], [2.145, 7.383, 7.969], [10.11, 0.345, 8.661], [6.556, 4.995, 11.067], [9.846, 7.517, 12.583], [3.652, 3.381, 9.739], [0.971, 0.713, 7.898], [4.201, 2.12, 5.903], [4.209, 0.537, 5.541], [8.827, 8.846, 5.994], [6.698, 2.3, 15.113], [9.549, 1.488, 9.773], [0.707, 1.694, 6.616], [6.186, 9.282, 5.974], [2.077, 8.446, 6.736], [9.853, 7.606, 6.304], [4.667, 9.713, 6.362], [7.183, 1.195, 13.951], [3.796, 6.747, 13.648], [7.925, 4.852, 11.927], [6.876, 4.608, 9.501], [0.854, 7.152, 8.934], [9.268, 4.483, 12.781], [7.365, 2.613, 7.608], [5.32, 4.098, 11.618], [4.688, 10.034, 7.95], [4.013, 8.05, 11.321], [1.719, 6.864, 12.082], [0.56, 8.262, 10.223], [6.0, 0.094, 14.621], [10.065, 7.369, 7.93], [2.804, 2.816, 5.33], [7.881, 3.848, 8.526], [3.514, 2.114, 12.159], [5.455, 9.174, 13.994], [1.689, 9.894, 7.341], [1.978, 3.761, 7.607], [0.095, 4.652, 11.9], [6.168, 6.548, 11.136], [3.549, 8.567, 6.061], [7.71, 10.076, 7.998], [3.101, 7.834, 12.67], [1.407, 5.427, 11.345], [2.926, 2.761, 8.476], [8.186, 3.61, 5.311], [1.425, 3.113, 6.222], [6.137, 8.802, 9.856], [9.42, 7.201, 14.117], [6.708, 1.435, 12.47], [5.63, 8.059, 11.192], [0.125, 1.575, 10.981], [3.889, 9.325, 13.684], [0.499, 8.449, 11.88], [9.304, 6.249, 5.568], [7.235, 2.443, 5.986], [7.643, 9.903, 6.387], [7.726, 0.898, 5.695], [8.987, 2.958, 9.399], [2.7, 4.574, 11.73], [0.268, 4.088, 5.651], [0.856, 7.983, 5.753], [8.252, 4.812, 22.636], [1.714, 8.391, 18.698], [1.708, 3.059, 22.26], [9.468, 2.981, 16.911], [8.25, 1.312, 22.632], [0.237, 10.06, 20.875], [9.623, 8.309, 21.161], [1.639, 3.199, 16.632], [7.114, 8.631, 18.024], [0.235, 3.061, 20.873], [5.28, 8.16, 17.346], [9.478, 8.226, 18.81], [8.986, 5.866, 16.829], [2.96, 10.067, 20.677], [7.008, 1.157, 17.869], [1.709, 10.06, 22.262], [1.709, 6.558, 22.256], [6.96, 6.56, 22.264], [3.576, 1.673, 15.208], [2.824, 2.956, 18.614], [4.375, 8.312, 21.158], [2.91, 10.127, 18.5], [3.003, 8.312, 22.628], [8.29, 10.182, 18.495], [8.143, 6.636, 18.448], [6.265, 6.366, 17.886], [6.956, 3.059, 22.261], [4.51, 10.076, 17.074], [8.117, 2.87, 18.508], [0.184, 4.692, 17.404], [0.56, 1.311, 22.688], [9.652, 10.237, 17.025], [3.003, 4.809, 22.626], [9.623, 1.31, 21.161], [0.54, 1.239, 16.598], [5.812, 8.314, 22.689], [5.485, 3.059, 20.87], [1.697, 9.967, 16.739], [9.354, 1.351, 19.104], [3.729, 4.526, 15.371], [5.264, 1.324, 16.316], [2.962, 6.562, 20.672], [5.646, 8.152, 15.271], [5.488, 6.562, 20.874], [4.37, 1.309, 21.161], [0.562, 4.813, 22.686], [7.897, 7.459, 14.466], [8.211, 10.06, 20.677], [6.958, 10.06, 22.26], [9.621, 4.81, 21.161], [8.253, 8.31, 22.634], [5.039, 4.902, 17.02], [0.562, 8.307, 22.687], [2.596, 6.535, 18.598], [0.37, 8.47, 17.07], [1.612, 1.312, 18.411], [10.369, 7.982, 15.181], [9.236, 4.746, 19.015], [6.824, 3.887, 17.383], [8.21, 6.56, 20.678], [0.237, 6.559, 20.867], [5.811, 4.81, 22.685], [4.049, 1.301, 19.108], [4.287, 2.942, 17.161], [4.374, 4.81, 21.156], [5.809, 1.309, 22.687], [2.956, 3.056, 20.673], [3.002, 1.312, 22.636], [4.083, 4.821, 18.936], [8.207, 3.064, 20.676], [4.197, 8.351, 19.047], [5.489, 10.061, 20.868], [1.075, 6.481, 17.161], [9.99, 0.141, 13.911], [1.537, 4.662, 18.873], [4.323, 5.614, 14.474], [10.231, 9.923, 12.48], [0.687, 0.872, 14.642], [2.615, 0.676, 13.405], [3.871, 6.682, 17.039], [9.721, 0.548, 11.638], [7.948, 4.191, 15.37], [6.586, 6.958, 14.867], [9.478, 5.524, 14.105], [6.98, 1.028, 11.035], [8.575, 0.495, 14.246], [8.907, 3.196, 13.655], [5.976, 5.556, 15.123], [3.14, 3.139, 15.757]]}, "structure_after_r2SCAN": {"cell_angstrom": [10.5, 10.5, 28.0], "elements": "O O O Si O O Si Si O O O O O O Si O O Si Si O O O Si O O Si Si Si Si O O O Si Si O O O O O O O O O Si O Si O O O O O O Si Si Si O Si O Si O Si O O Si O Si Si O O O O O O O Hf O O O Hf O O O Hf O O O O Hf Hf Hf O Hf Hf Hf O Hf Hf O Hf O Hf Hf O O O Hf Hf O O O O O Hf O O O Hf O O O Hf Hf O Hf O Hf Hf O O O O O O O O O Hf O O O O O O O O Be O Be O O Tb O Be Tb Be O Be O O O Be", "tags": "00101011101100111000011000001111010101111000110011001100011111110000110021212221121112122211212111211121221221111212221222212111111222112222121211111111111111111", "positions_angstrom": [[1.993, 1.491, 8.906], [4.124, 2.274, 7.509], [1.75, 8.996, 12.418], [9.264, 4.665, 5.985], [8.41, 0.6, 10.618], [5.684, 2.677, 5.478], [6.149, 10.082, 8.826], [3.844, 3.486, 11.29], [6.0, 0.834, 9.784], [8.797, 4.752, 7.539], [6.11, 8.766, 12.408], [1.09, 5.736, 9.713], [2.145, 7.383, 7.969], [10.11, 0.345, 8.661], [6.582, 4.966, 11.055], [9.66, 7.286, 12.327], [3.669, 3.455, 9.69], [0.971, 0.713, 7.898], [4.201, 2.12, 5.903], [4.209, 0.537, 5.541], [8.827, 8.846, 5.994], [6.496, 2.283, 14.899], [9.548, 1.466, 9.779], [0.707, 1.694, 6.616], [6.186, 9.282, 5.974], [2.077, 8.446, 6.736], [9.853, 7.606, 6.304], [4.667, 9.713, 6.362], [7.041, 1.173, 13.795], [3.648, 6.787, 13.524], [7.961, 4.785, 11.905], [6.876, 4.609, 9.491], [0.854, 7.152, 8.934], [9.344, 4.283, 12.656], [7.365, 2.613, 7.608], [5.351, 4.071, 11.619], [4.688, 10.034, 7.95], [3.939, 7.958, 11.158], [1.575, 6.82, 12.021], [0.504, 8.24, 10.149], [5.823, 0.073, 14.414], [10.065, 7.369, 7.93], [2.804, 2.816, 5.33], [7.881, 3.848, 8.526], [3.457, 2.14, 12.028], [5.321, 9.173, 13.751], [1.689, 9.894, 7.341], [1.978, 3.761, 7.607], [0.161, 4.426, 11.756], [6.16, 6.506, 11.141], [3.549, 8.567, 6.061], [7.71, 10.076, 7.998], [3.001, 7.858, 12.514], [1.398, 5.364, 11.269], [2.926, 2.761, 8.476], [8.186, 3.61, 5.311], [1.425, 3.113, 6.222], [6.122, 8.693, 9.716], [9.234, 6.929, 13.844], [6.614, 1.466, 12.32], [5.564, 7.993, 11.041], [0.099, 1.411, 11.04], [3.761, 9.32, 13.42], [0.358, 8.29, 11.784], [9.304, 6.249, 5.568], [7.235, 2.443, 5.986], [7.643, 9.903, 6.387], [7.726, 0.898, 5.695], [8.991, 2.949, 9.427], [2.77, 4.655, 11.69], [0.268, 4.088, 5.651], [0.856, 7.983, 5.753], [7.923, 4.694, 22.251], [1.394, 8.274, 18.38], [1.379, 2.941, 21.875], [9.206, 2.879, 16.572], [7.921, 1.194, 22.247], [-0.092, 9.942, 20.49], [9.294, 8.191, 20.777], [1.36, 3.073, 16.277], [6.8, 8.513, 17.728], [-0.094, 2.943, 20.488], [4.996, 8.053, 16.988], [9.166, 8.117, 18.47], [8.694, 5.804, 16.493], [2.63, 9.949, 20.292], [6.695, 1.067, 17.528], [1.38, 9.942, 21.878], [1.38, 6.44, 21.871], [6.63, 6.441, 21.879], [3.304, 1.563, 14.905], [2.494, 2.845, 18.233], [4.046, 8.194, 20.774], [2.604, 10.005, 18.115], [2.674, 8.194, 22.244], [7.961, 10.089, 18.129], [7.827, 6.529, 18.103], [5.957, 6.264, 17.534], [6.626, 2.941, 21.876], [4.225, 9.959, 16.713], [7.841, 2.79, 18.11], [-0.096, 4.615, 16.982], [0.231, 1.192, 22.304], [9.344, 10.128, 16.696], [2.674, 4.691, 22.242], [9.294, 1.192, 20.776], [0.201, 1.168, 16.279], [5.483, 8.195, 22.304], [5.156, 2.94, 20.486], [1.388, 9.842, 16.416], [9.041, 1.24, 18.734], [3.377, 4.408, 15.043], [4.995, 1.24, 16.031], [2.632, 6.443, 20.288], [5.61, 8.103, 14.962], [5.158, 6.443, 20.489], [4.041, 1.191, 20.776], [0.233, 4.694, 22.301], [7.658, 6.724, 14.045], [7.882, 9.942, 20.293], [6.629, 9.942, 21.876], [9.292, 4.692, 20.776], [7.924, 8.192, 22.249], [4.735, 4.791, 16.682], [0.233, 8.189, 22.302], [2.3, 6.44, 18.208], [0.055, 8.379, 16.771], [1.297, 1.199, 18.068], [9.929, 7.953, 14.884], [8.954, 4.645, 18.639], [6.556, 3.844, 17.034], [7.88, 6.442, 20.293], [-0.092, 6.441, 20.482], [5.482, 4.692, 22.301], [3.738, 1.181, 18.722], [4.003, 2.852, 16.847], [4.045, 4.692, 20.772], [5.48, 1.191, 22.302], [2.627, 2.937, 20.289], [2.672, 1.193, 22.252], [3.764, 4.73, 18.579], [7.878, 2.945, 20.292], [3.878, 8.231, 18.671], [5.16, 9.943, 20.483], [0.8, 6.407, 16.76], [9.754, -0.098, 13.781], [1.225, 4.568, 18.469], [4.009, 5.507, 14.201], [9.988, 9.679, 12.385], [0.449, 0.746, 14.374], [2.338, 0.671, 13.057], [3.587, 6.592, 16.659], [9.615, 0.362, 11.56], [7.645, 4.277, 14.964], [6.256, 6.779, 14.464], [9.673, 5.318, 13.98], [6.935, 1.002, 10.934], [8.363, 0.358, 14.117], [8.857, 3.035, 13.517], [5.586, 5.44, 14.809], [2.846, 3.015, 15.42]]}, "notes_on_the_results": {"known_limit": "Where our DFT code holds a lanthanide's 4f shell in the core, it uses pslibrary's PAW files with an added f projector. That projector was set by agreement with VASP, so a repeat in VASP isn't wholly independent. "}, "run_times": ["melt and quench of 2 cells with the learned potential PET-MAD, 64 runs (161 atoms): 2,638 to 6,477 s each on 4 vCPUs (AMD EPYC, Intel Xeon).", "r²SCAN relaxation in our DFT code, 128 runs (161 atoms): 132 to 972 s each on 16 vCPUs (AMD EPYC, Intel Xeon).", "HSE06 single point in our DFT code, 4 runs (161 atoms): 801 to 875 s each on 16 vCPUs (AMD EPYC, Intel Xeon)."]}